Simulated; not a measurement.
{"formula": "InGaWO6", "space_group": "P-31c", "property": "band gap", "method": {"name": "HSE06, without phonons or spin–orbit coupling, but for the values that name the coupling", "program": "dft"}, "notes": ["HSE06's band edges were sought on its k-mesh, at points where the ground state's bands lie at or near their edges, and where its own levels pointed to a narrower gap. So a place that symmetry doesn't fix is usually taken from those bands, and is only rough.", "The change that spin–orbit coupling makes to the gap is from HSE06 made self-consistent with it.", "Coordinates of k are in the reciprocal axes of the conventional cell."], "structure": {"cell": {"a": 5.064, "c": 9.211}, "sites": [["In", "2b", 0, 0, 0], ["Ga", "2c", "1/3", "2/3", 0.25], ["W", "2d", "2/3", "1/3", 0.25], ["O", "12i", 0.0084, 0.3593, 0.6356]], "relaxed_in": "r²SCAN", "starting_structure": "a calculated one from the Alexandria database"}, "values": {"band_gap_eV": 4.09, "gap_type": "indirect", "valence_top_at": "near k = (0.25, 0, 0)", "conduction_bottom_at": "near k = (0.34, 0.31, 0.34)", "least_direct_gap_eV": 4.27, "least_direct_gap_at": "near k = (0.29, 0.29, 0.46)", "band_gap_with_spin_orbit_eV": 4.07, "least_direct_gap_with_spin_orbit_eV": 4.24}, "ground_state": {"method": "r²SCAN", "program": "dft", "energy_above_hull_meV_per_atom": 42, "band_gap_eV": 3.09, "band_gap_with_spin_orbit_eV": 3.07, "magnetic_order": "none"}, "notes_on_the_results": {"on_the_method": {"known_error": "In our tests on 35 oxides of early transition metals to which it gave over 4 eV, HSE06's gap was always wider than the measured one, mostly an edge of absorption, by 1.0 eV on average."}}, "run_times": {"this_property": ["HSE06 single point with band energies, 2 runs (18 atoms, 32 k-points): 25 s (bands at 3 k-points) and 28 s (bands at 2 k-points) on 16 vCPUs (AMD EPYC).", "HSE06+SOC single point with band energies (18 atoms, 32 k-points, bands at 2 k-points): 2.5 min on 16 vCPUs (AMD EPYC).", "Together these used 54 vCPU-minutes."]}}